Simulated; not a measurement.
{"formula": "Cu2RhF6", "space_group": "Pnnm", "property": "lattice thermal conductivity", "of": {"temperature_K": 300}, "method": {"name": "the phonons' Boltzmann equation with three-phonon, four-phonon and isotope scattering but none by electrons or spins, and wave-like tunnelling between branches, on forces from r²SCAN", "program": "The DFT code, phono3py 4.13 and FourPhonon 1.3, with our own scripts for the force constants", "known_error": "In our test on six metals, against the lattice's part in published calculations that have the electrons' scattering, three came within 15% and three were about 2 to 4 times too high, and four carbides and nitrides that we checked for their high values were 4 to 9 times too high."}, "notes": ["The crystal is taken as perfectly ordered, and any mixing of its elements on one kind of site, as in a solid solution, would usually lower the conductivity, and greatly if their masses differ widely.", "The conductivity is a mean over directions, for the perfect lattice as it is at 0 K, whether or not that survives to this temperature.", "The force constants were fitted to the forces in 78 randomly displaced supercells, without the long-range forces of Born charges, which need a gap.", "The forces are those of the ferromagnetic state that was calculated, at 0 K. Heat that the spins carry is left out, and so is their scattering of phonons. That scattering would lower the lattice's part, above all where the spins are disordered.", "In r²SCAN the crystal has no gap, or one of under 0.1 eV. Heat that electrons carry, which is most of a good metal's, is left out, and so is their scattering of phonons. In our test, InAs, InSb and black phosphorus, whose calculated gaps are under 0.1 eV, came within 13% of their measured conductivities. Cu, TiC and θ-TaN came within 15% of the lattice's part in published calculations that have that scattering, but W was 4 times as high. Al was about 2 to 3.5 times as high as published even without it. TiN, HfN, TaC and NbC, which were checked for their high values, were 4 to 9 times as high as published lattice parts.", "The strongest bonds set the cubic forces' share, which says little of a loosely held atom.", "The carriers' medians are weighted by the heat that each mode carries, and that of the free path needn't be the product of the other two. These medians follow whichever modes still carry the heat, so more scattering can raise them.", "The carriers' speed along a direction is only its part that way, and the figures that name no direction are of the mean.", "Branches are counted from the lowest at each wavevector.", "The phonons' mesh has 405 wavevectors, and a listed mode's share of the heat is that of all its equivalent wavevectors together. The modes nearest Γ also stand for the longer waves that the mesh misses, so their shares, and those of the lowest frequencies, depend on the mesh.", "Tunnelling between branches is in the conductivity, and is left out of the shares of the heat and of the medians.", "An element's sites are numbered in the order in which the structure lists them.", "The heat capacity and the diffusivity too are the vibrations' alone.", "The supercells' electrons are smeared by 0.2 eV, which weakens any anomaly that comes from the Fermi surface.", "Wavevectors q are in the reciprocal axes of the conventional cell.", "The remaining notes are on the crystal's structure and ground state.", "Without a U, r²SCAN can turn an insulating oxide or halide with moments into a metal.", "r²SCAN can give a metal moments that are too large, or that the real one lacks, and can choose the wrong order."], "caution": "Some of these results are doubtful; see the notes after them.", "structure": {"cell": {"a": 4.689, "b": 5.659, "c": 8.69}, "sites": [["Cu", "4e", 0, 0, 0.1851], ["Rh", "2c", 0, 0.5, 0], ["F", "4g", 0.1758, 0.1766, 0], ["F", "8h", 0.2444, 0.6444, 0.1633]], "relaxed_in": "r²SCAN", "starting_structure": "a calculated one from the Alexandria database"}, "values": {"conductivity_W_per_m_K": 2.3, "conductivity_by_axis_W_per_m_K": {"a": 1.5, "b": 2.4, "c": 3.0}, "isotopically_pure_conductivity_W_per_m_K": 2.3, "conductivity_in_100_nm_grains_W_per_m_K": 1.9, "conductivity_by_axis_within_one_100_nm_grain_W_per_m_K": {"a": 1.2, "b": 2.1, "c": 2.5}, "frequency_below_which_heat_is_carried_in_100_nm_grains_cm-1": {"50%": 52, "90%": 132}, "percent_of_heat_by_the_lowest_three_branches_in_100_nm_grains": 65, "lattice_thermal_diffusivity_mm2_per_s": 0.83, "isochoric_heat_capacity_MJ_per_m3_K": 2.79, "heat_carriers": {"median_free_path_nm": 13, "median_speed_km_per_s": 1.9, "median_lifetime_ps": 5.4, "percent_of_heat_capacity_that_carries_half_the_heat": 1.2}, "heat_carriers_along_the_best_direction": {"median_speed_km_per_s": 1.9, "median_lifetime_ps": 5.7, "percent_of_heat_capacity_that_carries_half_the_heat": 0.38}, "heat_carriers_along_the_worst_direction": {"median_speed_km_per_s": 1.3, "median_lifetime_ps": 7.5, "percent_of_heat_capacity_that_carries_half_the_heat": 0.53}, "frequency_below_which_heat_is_carried_cm-1": {"50%": 47, "90%": 116}, "percent_of_heat_by_frequency_cm-1": {"0 to 20": 12, "20 to 40": 29, "40 to 60": 24, "60 to 80": 15, "80 to 100": 6, "100 to 120": 4, "120 to 140": 2, "140 to 160": 2, "160 to 180": 2, "over 180": 4}, "percent_of_heat_by_branch": {"1": 25, "2": 22, "3": 24, "4": 7, "5": 5, "6": 2, "7 to 54": 15}, "modes_that_carry_the_most_heat": [{"branch": 3, "at": "q = (0, 0, 1/5)", "equivalent_wavevectors": 2, "frequency_cm-1": 40, "speed_km_per_s": 5.0, "lifetime_ps": 17, "percent_of_heat": 4.0}, {"branch": 3, "at": "q = (1/9, 0, 1/5)", "equivalent_wavevectors": 4, "frequency_cm-1": 47, "speed_km_per_s": 4.4, "lifetime_ps": 8.8, "percent_of_heat": 2.6}, {"branch": 3, "at": "q = (0, 1/9, 1/5)", "equivalent_wavevectors": 4, "frequency_cm-1": 46, "speed_km_per_s": 4.5, "lifetime_ps": 8.3, "percent_of_heat": 2.5}, {"branch": 3, "at": "q = (1/9, 1/9, 1/5)", "equivalent_wavevectors": 8, "frequency_cm-1": 52, "speed_km_per_s": 4.1, "lifetime_ps": 5.4, "percent_of_heat": 2.4}, {"branch": 1, "at": "q = (1/9, 1/9, 0)", "equivalent_wavevectors": 4, "frequency_cm-1": 18, "speed_km_per_s": 1.8, "lifetime_ps": 44, "percent_of_heat": 2.1}, {"branch": 3, "at": "q = (1/9, 0, 0)", "equivalent_wavevectors": 2, "frequency_cm-1": 22, "speed_km_per_s": 2.8, "lifetime_ps": 29, "percent_of_heat": 2.1}, {"branch": 2, "at": "q = (0, 1/9, 0)", "equivalent_wavevectors": 2, "frequency_cm-1": 14, "speed_km_per_s": 2.1, "lifetime_ps": 64, "percent_of_heat": 2.1}, {"branch": 1, "at": "q = (1/9, 1/9, 1/5)", "equivalent_wavevectors": 8, "frequency_cm-1": 21, "speed_km_per_s": 1.7, "lifetime_ps": 22, "percent_of_heat": 1.8}], "heat_capacity_weighted_anharmonic_linewidth_percent_of_frequency": 5.6, "cubic_forces_at_classical_thermal_displacements_percent_of_harmonic": 22, "four_phonon_percent_of_heat_carrying_phonons_scattering": 13, "tunnelling_percent_of_conductivity": 17}, "ground_state": {"method": "r²SCAN", "program": "dft", "energy_above_hull_meV_per_atom": 88, "magnetic_order": "ferromagnetic", "kind_of_order_is_decided_in_this_method": false}, "notes_on_the_results": {"notes": ["The conductivity would be 14% higher without four-phonon scattering, and unchanged in the relaxation-time approximation.", "Our own correction for the longest sound waves, which phono3py's mesh samples poorly, gives 11% of the conductivity.", "The grains' walls are taken to scatter every phonon. The conductivity in grains includes 0.40 W/(m K) of tunnelling, which was calculated again with the walls' scattering added to the modes' widths. The values by axis within one grain include tunnelling.", "Tunnelling isn't calculated again for the mean values without four-phonon scattering and with one isotope of each element, but is held at 0.40 W/(m K).", "By the fitted force constants, the lowest optical mode at Γ is 50 cm⁻¹, with 55% of its kinetic energy on F (48% on F2) and 45% on Cu; and the lowest mode of the waves that double the cell, at q = (0, 0, 1/2), is 39 cm⁻¹, moving the atoms mostly along a, with 38% of its kinetic energy on Cu, 36% on F (27% on F2) and 27% on Rh. Under 40 cm⁻¹ the fit can be off by tens of cm⁻¹, and can hide a weak instability. A mode can be low because its atoms are heavy, so these shares needn't show which atom is held most loosely.", "At 300 K its phonons are strongly damped. Heat then also shifts their frequencies, which is left out, and can change the value by a third or more.", "A separate calculation of its harmonic spectrum, by frozen waves, found no imaginary mode at its own wavevectors.", "The remaining notes are on the crystal's structure and ground state.", "The magnetic order is undecided, since the lowest states are too close to rank with confidence."]}, "run_times": {"this_property": ["Drawing of randomly displaced supercells: 2 s on 4 vCPUs (AMD EPYC).", "r²SCAN single point, 82 runs (spin-polarised): from 68 s (54 atoms, 36 k-points) to 13 min (90 atoms, 48 k-points) on 16 vCPUs, summing to 4.3 h.", "phono3py and FourPhonon, phonon Boltzmann transport with three-phonon scattering and randomly sampled four-phonon processes, after a fit of force constants to given forces (18 atoms, 405 three-phonon q-points): 3.1 min on 16 vCPUs (AMD EPYC).", "Together these used 69 vCPU-hours."]}}